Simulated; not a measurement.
{"formula": "Rb3PrTm2Te6", "space_group": "C2/m", "property": "band gap", "method": {"name": "HSE06, without phonons or spin–orbit coupling", "program": "our DFT code", "known_error": "In our tests on six semiconductors with 4f electrons in the core, HSE06's gap was narrower than the measured one, mostly an edge of absorption, by 0.35 eV on average and by up to 0.6."}, "notes": ["Spin–orbit coupling, which is left out, may narrow this gap.", "In our tests on 257 tellurides, it took 0.2 eV off the gap in the median, and up to 0.6.", "HSE06's band edges were sought on its k-mesh, at points where the ground state's bands lie at or near their edges, and where its own levels pointed to a narrower gap. So a place that symmetry doesn't fix is usually taken from those bands, and is only rough.", "Real 4f levels can lie within the gap, and absorb light below it.", "The gap with spin–orbit coupling isn't calculated, since our PAW files with 4f electrons in the core are only scalar-relativistic.", "Coordinates of k are in the reciprocal axes of the conventional cell.", "The remaining notes are on the crystal's structure and ground state.", "Pr and Tm are calculated as trivalent, with their 4f electrons held in the core, so those moments and levels are left out. Their PAW files are pslibrary's, regenerated with an added f projector that was set by agreement with VASP.", "Tm's empty 4f level may really lie below the conduction band, and narrow the gap."], "structure": {"cell": {"a": 7.796, "b": 13.505, "c": 8.829, "beta": 107.15}, "sites": [["Rb", "2a", 0, 0, 0], ["Rb", "4g", 0, 0.3376, 0], ["Pr", "2d", 0, 0.5, 0.5], ["Tm", "4h", 0, 0.1672, 0.5], ["Te", "4i", 0.221, 0, 0.701], ["Te", "8j", 0.2407, 0.3271, 0.7029]], "relaxed_in": "r²SCAN+rVV10", "starting_structure": "a calculated one from the Alexandria database"}, "values": {"band_gap_eV": 1.95, "gap_type": "indirect", "valence_top_at": "Γ", "conduction_bottom_at": "zone-boundary point k = (0, 1, 0)", "least_direct_gap_eV": 2.59, "least_direct_gap_at": "near k = (0, 0.89, 0)", "band_gap_with_spin_orbit_eV": null}, "ground_state": {"method": "r²SCAN+rVV10", "program": "our DFT code", "energy_above_hull_meV_per_atom": 4, "band_gap_eV": 1.59, "magnetic_order_without_4f_moments": "none"}, "run_times": {"this_property": ["Our DFT code, HSE06 single point with band energies (12 atoms, 3×3×3 k-mesh, bands at 9 k-points): 8.2 min on 16 vCPUs (Intel Xeon)."]}}